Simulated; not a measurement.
{"material": "amorphous SiO₂/largely crystalline HfO₂ with an oxide layer of 75% Ca and 25% Ti", "family": "dipole layers between amorphous silica and largely crystalline hafnia", "design": {"dopant": "Ti", "codopant": "Ca", "share": 75}, "added_cations_1e14_per_cm2": {"Ca": 5.44, "Ti": 1.81}, "method": "Learned potentials made this structure. NEP89 quenched the two films, and PET-MAD relaxed them, and then, with every mass set to 25 u, melted the middle of the stack at 5000 K, held it at 3200 K for 4.5 ps, cooled it to 1400 K in 9 ps and then to 100 K, and relaxed it. r²SCAN at 500 eV (PAW, Γ point, dipole correction) then relaxed it for up to 12 steps, towards 0.12 eV/Å. Atoms tagged 0 stayed where the potentials put them, and those tagged 2 moved as one body. The undoped stacks' and crystalline oxides' values were calculated beforehand in the DFT code, with the same PAW files. A threshold shift is the vacuum step of a blank, which is the same stack with a layer of HfO₂, less this stack's.", "check_against_measurements": "This method missed its check: for six elements, differences between mean shifts were 0.32 V off, where 0.25 was allowed and predicting no change gives 0.44. That supports a large change's direction, and not its size. The other quantities are unchecked. No measured shift was compared for Ca. Measured with Ti alone, in other stacks: about +0.25 V for 1 nm of its oxide (Maeng et al., Applied Physics Letters 96, 082905, 2010).", "limits": "There is no silicon channel, gate metal or fixed charge, and the layer was put at the interface by hand. The potentials have no explicit long-range electrostatics. PET-MAD's energies favour large dipoles more than r²SCAN's do, so it probably exaggerates differences between layers. The slab's free faces can set its gap. The melt's height is fixed by an assumed volume for each oxide, which the added thickness mostly repeats.", "note": "This is one small glass. Its step scatters from glass to glass by 0.6 to 1.2 V, depending on the layer, so only the mean of many is a prediction. A state's shares are as the DFT code divides it among the atoms, and another division would give other shares.", "zero_of_the_shifts": "The blank only adds HfO₂ to HfO₂, which should shift nothing, yet its vacuum step lies 0.26 ± 0.05 V from that of the stack with no layer, for an unknown cause. So the zero of these shifts is unsure by about that much, and those from the blank were mostly more negative than the measured ones.", "threshold_shift_of_all_cells_V": {"mean": -0.563, "standard_error": 0.072, "cells": 128, "mean_from_the_stack_with_no_layer": -0.298}, "r2SCAN": {"vacuum_step_hafnia_less_silica_eV": -0.261, "slab_gap_eV": 3.534, "highest_filled_state_shares": {"O": 0.93, "Si": 0.0, "Hf": 0.04, "Ca": 0.03, "Ti": 0.0}, "lowest_empty_state_shares": {"O": 0.21, "Si": 0.02, "Hf": 0.0, "Ca": 0.01, "Ti": 0.76}, "threshold_shift_V": -0.705, "largest_force_left_eV_per_angstrom": 0.081, "dopants": {"Ca": {"effective_coordination_number": 4.16, "oxygen_bond_angstrom": 2.298, "share_of_its_oxygens_on_Si": 0.41, "share_of_its_oxygens_on_Hf": 0.55}, "Ti": {"effective_coordination_number": 3.91, "oxygen_bond_angstrom": 1.835, "share_of_its_oxygens_on_Si": 0.44, "share_of_its_oxygens_on_Hf": 0.33}}, "Si_O_Si_bridges": 44, "oxygens_on_one_Si": 8, "O_O_bonds": 0}, "HSE06_on_that_structure": {"vacuum_step_hafnia_less_silica_eV": -0.299, "slab_gap_eV": 4.834}, "structure_from_the_learned_potentials": {"cell_angstrom": [10.5, 10.5, 29.0], "elements": "O Si Si Si O O O Si O O O O O O O Si O O Si Si O O Si O O Si O O Si O Si O Si O Si O O O Si O O O O O Si Si O O O Si O O O O Si O O Si O O O O O Si O Si O Si Si Si O O O O Hf O O O Hf Hf O Hf O Hf Hf O O Hf O O O O Hf O O O O Hf Hf O O O Hf O O Hf O O O O Hf O Hf Hf O O Hf Hf Hf O O O O O O O O O Hf O O Hf Hf Hf Hf O O O O Hf O O O O Ca O O O Ca O O Ca Ca O Ca O O Ti Ca O Ti O", "tags": "000101011001010100111011011100010111100000010000100101010111101011000101121212111112222212121112122222221121222112121211212212111121221211222111111111111111111111", "positions_angstrom": [[7.743, 0.365, 5.781], [9.655, 6.299, 8.4], [7.18, 1.645, 6.656], [8.539, 6.652, 11.335], [1.966, 5.513, 5.983], [2.892, 4.13, 9.945], [10.245, 7.582, 7.615], [1.879, 8.783, 10.403], [1.045, 10.052, 10.997], [6.762, 8.245, 5.587], [7.498, 1.3, 8.234], [0.227, 2.119, 11.222], [8.402, 5.485, 7.749], [7.096, 9.987, 12.987], [0.429, 5.288, 8.321], [9.626, 1.763, 12.416], [3.124, 0.401, 7.007], [3.268, 7.054, 7.745], [1.242, 8.214, 14.644], [3.567, 1.652, 12.203], [7.205, 5.895, 11.676], [9.973, 4.476, 6.03], [4.45, 7.361, 11.301], [5.324, 8.314, 12.323], [5.882, 6.712, 7.574], [0.836, 6.359, 12.073], [8.566, 8.222, 11.806], [7.21, 10.003, 10.322], [1.796, 0.036, 7.877], [5.55, 1.588, 6.457], [4.544, 6.226, 8.332], [1.088, 7.384, 10.808], [3.195, 3.532, 8.424], [9.06, 6.724, 9.806], [3.182, 4.557, 11.476], [1.728, 4.968, 12.108], [3.279, 8.458, 11.102], [1.057, 1.199, 8.772], [6.973, 10.341, 8.783], [4.412, 6.795, 5.447], [4.245, 4.676, 7.95], [9.366, 8.758, 5.595], [4.045, 2.17, 8.533], [4.855, 0.646, 12.16], [7.913, 9.271, 6.176], [8.308, 4.665, 6.352], [7.144, 5.593, 5.548], [2.264, 9.379, 8.923], [4.048, 5.886, 11.956], [2.872, 6.86, 6.168], [5.365, 10.351, 8.425], [4.849, 6.79, 9.831], [7.734, 9.245, 7.824], [7.34, 0.644, 16.078], [6.051, 6.814, 5.962], [2.724, 1.468, 10.845], [7.751, 3.126, 6.326], [8.041, 9.723, 11.685], [2.433, 9.237, 14.189], [1.782, 7.459, 15.97], [1.224, 6.987, 13.535], [1.903, 3.441, 7.412], [9.797, 5.947, 12.134], [0.908, 4.65, 6.889], [6.335, 4.132, 15.103], [5.459, 9.845, 13.005], [0.64, 10.018, 6.906], [0.274, 8.526, 6.415], [4.538, 0.976, 7.575], [1.195, 1.105, 10.429], [1.712, 7.989, 5.777], [9.184, 0.299, 11.855], [8.582, 2.427, 17.775], [2.154, 5.727, 21.732], [9.878, 2.244, 19.464], [10.128, 2.232, 21.525], [7.055, 7.291, 15.99], [2.155, 9.228, 21.734], [4.582, 2.203, 19.386], [4.53, 5.715, 19.384], [3.474, 0.453, 19.626], [9.845, 5.734, 19.443], [3.247, 9.237, 17.746], [3.621, 9.226, 23.132], [6.285, 0.483, 22.03], [7.4, 2.234, 21.733], [4.873, 5.732, 21.548], [6.285, 7.481, 22.03], [0.674, 5.772, 17.981], [4.916, 0.48, 23.504], [3.174, 5.739, 17.762], [7.731, 3.983, 23.549], [9.878, 9.24, 19.394], [6.009, 4.006, 19.886], [0.755, 3.978, 19.842], [7.398, 9.233, 21.735], [1.529, 0.722, 16.032], [3.621, 2.226, 23.132], [8.878, 2.231, 23.113], [10.17, 7.482, 23.479], [7.73, 0.484, 23.548], [10.126, 5.73, 21.525], [3.62, 5.726, 23.13], [4.872, 9.232, 21.549], [0.757, 7.491, 19.884], [2.005, 0.476, 18.152], [2.473, 7.476, 23.548], [0.716, 2.188, 17.998], [2.473, 3.976, 23.548], [4.916, 7.478, 23.505], [1.041, 0.476, 22.013], [3.269, 2.179, 17.774], [1.926, 7.456, 18.155], [1.041, 3.976, 22.01], [6.006, 0.477, 19.824], [2.472, 0.476, 23.553], [7.33, 3.945, 18.357], [8.878, 5.73, 23.112], [1.978, 3.983, 18.055], [3.5, 3.968, 19.587], [10.171, 3.978, 23.481], [8.748, 7.511, 19.605], [10.168, 0.481, 23.48], [4.916, 3.98, 23.506], [6.016, 7.407, 19.773], [4.874, 2.233, 21.549], [8.762, 0.492, 19.508], [8.481, 9.175, 17.714], [4.61, 9.238, 19.392], [3.466, 7.481, 19.586], [2.156, 2.225, 21.734], [7.311, 7.513, 18.13], [1.04, 7.477, 22.01], [8.877, 9.231, 23.113], [7.297, 0.46, 18.056], [7.4, 5.732, 21.733], [0.748, 9.233, 17.957], [8.36, 5.657, 17.923], [7.731, 7.481, 23.547], [6.285, 3.982, 22.031], [10.126, 9.231, 21.525], [5.996, 2.267, 17.878], [0.781, 0.476, 19.878], [4.499, 6.381, 15.154], [2.459, 5.451, 15.007], [1.507, 3.895, 16.102], [8.716, 3.967, 19.81], [5.107, 10.068, 14.538], [6.767, 4.108, 12.781], [4.002, 3.294, 12.199], [5.848, 5.556, 17.735], [4.166, 8.572, 15.792], [5.53, 1.81, 15.661], [5.938, 9.226, 17.852], [8.178, 9.286, 15.243], [10.44, 1.474, 13.833], [10.472, 9.202, 14.639], [1.408, 0.354, 14.362], [10.275, 2.503, 15.981], [8.455, 2.784, 12.654], [5.984, 5.773, 15.843], [2.747, 1.429, 13.558]]}, "structure_after_r2SCAN": {"cell_angstrom": [10.5, 10.5, 29.0], "elements": "O Si Si Si O O O Si O O O O O O O Si O O Si Si O O Si O O Si O O Si O Si O Si O Si O O O Si O O O O O Si Si O O O Si O O O O Si O O Si O O O O O Si O Si O Si Si Si O O O O Hf O O O Hf Hf O Hf O Hf Hf O O Hf O O O O Hf O O O O Hf Hf O O O Hf O O Hf O O O O Hf O Hf Hf O O Hf Hf Hf O O O O O O O O O Hf O O Hf Hf Hf Hf O O O O Hf O O O O Ca O O O Ca O O Ca Ca O Ca O O Ti Ca O Ti O", "tags": "000101011001010100111011011100010111100000010000100101010111101011000101121212111112222212121112122222221121222112121211212212111121221211222111111111111111111111", "positions_angstrom": [[7.743, 0.365, 5.781], [9.655, 6.299, 8.4], [7.18, 1.645, 6.656], [8.484, 6.66, 11.287], [1.966, 5.513, 5.983], [2.874, 4.121, 9.924], [10.245, 7.582, 7.615], [1.847, 8.769, 10.389], [1.025, 10.045, 10.994], [6.762, 8.245, 5.587], [7.498, 1.3, 8.234], [0.174, 2.132, 11.136], [8.402, 5.485, 7.749], [7.045, 9.987, 12.951], [0.429, 5.288, 8.321], [9.532, 1.771, 12.28], [3.124, 0.401, 7.007], [3.268, 7.054, 7.745], [1.084, 8.21, 14.486], [3.53, 1.639, 12.169], [7.127, 5.941, 11.6], [9.973, 4.476, 6.03], [4.417, 7.338, 11.287], [5.311, 8.299, 12.268], [5.882, 6.712, 7.574], [0.771, 6.321, 11.967], [8.546, 8.212, 11.812], [7.14, 9.935, 10.305], [1.796, 0.036, 7.877], [5.55, 1.588, 6.457], [4.544, 6.226, 8.332], [1.041, 7.358, 10.712], [3.195, 3.532, 8.424], [9.014, 6.777, 9.762], [3.14, 4.541, 11.458], [1.667, 4.94, 12.022], [3.228, 8.421, 11.109], [1.057, 1.199, 8.772], [6.973, 10.341, 8.783], [4.412, 6.795, 5.447], [4.245, 4.676, 7.95], [9.366, 8.758, 5.595], [4.045, 2.17, 8.533], [4.835, 0.654, 12.101], [7.913, 9.271, 6.176], [8.308, 4.665, 6.352], [7.144, 5.593, 5.548], [2.264, 9.379, 8.923], [4.014, 5.859, 11.913], [2.872, 6.86, 6.168], [5.365, 10.351, 8.425], [4.833, 6.796, 9.816], [7.734, 9.245, 7.824], [7.197, 0.557, 15.891], [6.051, 6.814, 5.962], [2.695, 1.461, 10.81], [7.751, 3.126, 6.326], [7.995, 9.702, 11.66], [2.301, 9.219, 14.086], [1.514, 7.445, 15.835], [1.128, 6.968, 13.409], [1.903, 3.441, 7.412], [9.734, 5.889, 12.024], [0.908, 4.65, 6.889], [6.153, 4.074, 14.875], [5.408, 9.829, 12.937], [0.64, 10.018, 6.906], [0.274, 8.526, 6.415], [4.538, 0.976, 7.575], [1.167, 1.097, 10.416], [1.712, 7.989, 5.777], [9.116, 0.305, 11.706], [8.211, 2.337, 17.59], [1.764, 5.614, 21.526], [9.488, 2.141, 19.27], [9.738, 2.119, 21.32], [6.778, 7.216, 15.797], [1.765, 9.114, 21.529], [4.224, 2.104, 19.186], [4.157, 5.604, 19.167], [3.11, 0.35, 19.468], [9.475, 5.628, 19.238], [2.904, 9.155, 17.581], [3.231, 9.113, 22.927], [5.895, 0.37, 21.825], [7.01, 2.121, 21.527], [4.483, 5.619, 21.343], [5.895, 7.368, 21.825], [0.311, 5.691, 17.781], [4.526, 0.367, 23.299], [2.813, 5.614, 17.526], [7.341, 3.87, 23.344], [9.517, 9.127, 19.201], [5.622, 3.887, 19.659], [0.361, 3.87, 19.633], [7.008, 9.12, 21.53], [1.272, 0.651, 15.888], [3.231, 2.113, 22.927], [8.488, 2.118, 22.908], [9.78, 7.369, 23.274], [7.34, 0.371, 23.342], [9.736, 5.618, 21.32], [3.23, 5.613, 22.925], [4.482, 9.119, 21.344], [0.374, 7.395, 19.682], [1.652, 0.371, 18.006], [2.083, 7.363, 23.343], [0.329, 2.061, 17.81], [2.083, 3.863, 23.343], [4.526, 7.365, 23.3], [0.651, 0.364, 21.808], [2.871, 2.091, 17.647], [1.568, 7.365, 17.978], [0.651, 3.863, 21.805], [5.637, 0.369, 19.604], [2.082, 0.363, 23.348], [6.966, 3.842, 18.158], [8.488, 5.617, 22.907], [1.599, 3.848, 17.895], [3.121, 3.881, 19.408], [9.781, 3.865, 23.276], [8.367, 7.398, 19.423], [9.778, 0.368, 23.275], [4.526, 3.867, 23.301], [5.637, 7.299, 19.562], [4.484, 2.12, 21.344], [8.382, 0.384, 19.313], [8.133, 9.053, 17.538], [4.251, 9.139, 19.199], [3.096, 7.364, 19.382], [1.766, 2.112, 21.529], [6.956, 7.397, 17.958], [0.65, 7.364, 21.805], [8.487, 9.118, 22.907], [6.955, 0.352, 17.861], [7.01, 5.619, 21.528], [0.384, 9.134, 17.76], [8.001, 5.549, 17.721], [7.341, 7.368, 23.342], [5.895, 3.869, 21.826], [9.736, 9.118, 21.32], [5.629, 2.139, 17.631], [0.393, 0.362, 19.685], [4.238, 6.327, 14.98], [2.179, 5.408, 15.064], [1.124, 3.782, 15.947], [8.323, 3.865, 19.62], [4.977, 10.034, 14.443], [6.652, 4.097, 12.603], [3.963, 3.276, 12.164], [5.497, 5.468, 17.502], [4.017, 8.534, 15.702], [5.463, 1.76, 15.356], [5.581, 9.116, 17.627], [8.053, 9.159, 15.157], [10.324, 1.478, 13.688], [10.32, 9.198, 14.409], [1.275, 0.342, 14.218], [9.907, 2.384, 15.803], [8.344, 2.779, 12.484], [5.728, 5.703, 15.632], [2.698, 1.405, 13.508]]}, "run_times": ["melt and quench of 2 cells with the learned potential PET-MAD, 64 runs (162 atoms): 3,599 to 6,695 s each on 4 vCPUs (AMD EPYC, Intel Xeon).", "r²SCAN relaxation, 128 runs (162 atoms): 122 to 796 s each on 16 vCPUs (AMD EPYC, Intel Xeon).", "HSE06 single point, 4 runs (162 atoms): 448 to 781 s each on 16 vCPUs (AMD EPYC, Intel Xeon)."]}